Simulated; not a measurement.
{"formula": "CoB", "space_group": "Pnma", "property": "relaxed structure and ground state", "method": {"name": "optB88-vdW", "program": "VASP 6.6.1", "in_general": "The crystal is relaxed with density functional theory in VASP, a plane-wave PAW code, using optB88-vdW, a nonlocal van der Waals functional, with spin. DFT starts from a learned potential's guess (PET-MAD or PET-OMat) where that lies near the starting structure, and from the starting structure too where the guess goes far. A few collinear magnetic orders are tried wherever a moment survives, and the relaxation keeps the starting symmetry unless such an order lowers it. All this is at 0 K, for perfectly ordered crystals, without zero-point energy, spin–orbit coupling or a Hubbard U. VASP gives the energies, forces and stresses, and our own optimiser moves the atoms and the cell, with the stress corrected for the finite cutoff."}, "structure": {"cell": {"a": 5.199, "b": 3.062, "c": 3.908}, "sites": [["Co", "4c", 0.1767, 0.25, 0.1253], ["B", "4c", 0.0316, 0.25, 0.6234]], "relaxed_in": "optB88-vdW", "starting_structure": "a measured one from the Crystallography Open Database", "before_relaxation": {"space_group": "Pnma", "cell": {"a": 5.243, "b": 3.037, "c": 3.948}, "sites": [["Co", "4c", 0.18, 0.25, 0.125], ["B", "4c", 0.037, 0.25, 0.64]]}}, "values": {"volume_Å3_per_atom": 7.78, "density_g_per_cm3": 7.45, "formation_energy_eV_per_atom": -0.343, "band_gap_eV": 0.0, "magnetic_order": "none"}, "measured": ["Measured at an unlisted temperature: a = 5.243 Å, b = 3.037 Å and c = 3.948 Å (Wyckoff, Crystal Structures, volume 1, 1963; COD 9008945). The relaxed volume is 1.0% smaller. In the measured cell, the relaxed fractional coordinates put every atom within 0.08 Å of its measured place. One B atom's 2 nearest B in the measured crystal lie at a mean of 1.92 Å, and in the relaxed one the same atoms lie at a mean of 1.84 Å. Either the calculation or the measurement may be at fault, since published coordinates are often much less sure than the cell."], "notes_on_the_results": {"notes": ["Relaxed CoB: space group Pnma, 8 atoms in the primitive cell, 7.78 Å³ per atom, 7.45 g/cm³", "Neighbours: Co has 7 B at 2.09 to 2.16 Å and 8 Co (2 at 2.58, 4 at 2.60 and 2 at 2.78 Å). B has 2 B at 1.84 Å (113° apart) and 7 Co at 2.09 to 2.16 Å.", "Formation energy: −0.343 eV per atom, from ferromagnetic hcp Co (space group P6_3/mmc) and α-rhombohedral B (space group R-3m).", "Magnetism: no moments. No lower state came from starting with parallel or opposed spins.", "Band gap (optB88-vdW): none, as the valence and conduction bands overlap, by at least 0.14 eV. The density of states at the Fermi level, averaged over about 0.1 eV, is 0.17 per eV per atom."]}, "run_times": {"this_calculation": ["VASP, optB88-vdW single point, 10 runs (8 atoms): from 29 s (336 k-points, light settings) to 91 s (336 k-points, spin-polarised, light settings) on 16 vCPUs, summing to 8.3 min.", "VASP, optB88-vdW single point, 2 runs (16 atoms, spin-polarised, light settings): 1.9 min (200 k-points) and 2.4 min (192 k-points) on 32 vCPUs (AMD EPYC).", "The learned potential PET-OMat, finite-difference Hessian to precondition DFT's relaxation, 2 runs (8 atoms): 5 to 8 s each on 4 vCPUs.", "VASP, optB88-vdW relaxation, 2 runs (8 atoms, 3 steps): 2.0 min (320 k-points) and 2.0 min (756 k-points) on 16 vCPUs (AMD EPYC).", "VASP, optB88-vdW single point with band energies (8 atoms, 756 k-points, bands at 1,312 k-points): 5.2 min on 16 vCPUs (Intel Xeon).", "Together these used 7.0 vCPU-hours."]}}